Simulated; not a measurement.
{"formula": "Ti4Bi2N", "space_group": "I4/mmm", "property": "a calculation that gave no result", "of": {"calculation": "magnetocrystalline anisotropy", "settings": {"functional": "r2SCAN", "self-consistent": false}}, "method": {"name": "magnetocrystalline anisotropy, for the crystal as relaxed in r²SCAN", "program": "dft"}, "notes": ["The remaining notes are on the crystal's structure and ground state.", "r²SCAN can give a metal moments that are too large, or that the real one lacks, and can choose the wrong order."], "structure": {"cell": {"a": 4.255, "c": 14.291}, "sites": [["Ti", "4c", 0, 0.5, 0], ["Ti", "4e", 0, 0, 0.1389], ["Bi", "4e", 0, 0, 0.3502], ["N", "2a", 0, 0, 0]], "relaxed_in": "r²SCAN", "starting_structure": "a calculated one from the Alexandria database"}, "ground_state": {"method": "r²SCAN", "program": "dft", "energy_above_hull_meV_per_atom": 68, "magnetic_order": "antiferromagnetic"}, "notes_on_the_results": {"notes": ["The anisotropy is not settled, since the spins' response to spin–orbit coupling could not be solved."]}, "run_times": {"this_calculation": ["r²SCAN single point with force-theorem magnetic anisotropy, stopped by an error (14 atoms, 144 k-points, spin-polarised): 2.5 min on 16 vCPUs (Intel Xeon)."]}}